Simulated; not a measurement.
{"property": "formation energy and charge levels of a defect in a 2D semiconductor or insulator", "host": "monolayer SnO (litharge type)", "formula": "SnO", "defect": "an adatom of Au", "symbol": "Au_ad", "series": ["Adatoms on monolayer SnO, with what is put in changing", "Monolayers with Au as an adatom, with the host changing"], "method": "Plane-wave PAW DFT in our DFT code, on a free-standing monolayer that repeats only in its plane, with no symmetry and no vibrations. r²SCAN+rVV10 made 73 rough relaxations in a cell of 64 sites at one k-point, from different sites, remade bonds, random moves and net spins, and from the lowest neutral shapes among 120 relaxations in the learned potential PET-MAD and in another. r²SCAN+rVV10 relaxed the lowest few at each charge in the main cell of 100 sites at Γ, and HSE06, which has no dispersion here, relaxed the lowest few of those, and each charge's shape at the next. r²SCAN+rVV10 also tried HSE06's lowest. rev-vdW-DF2 relaxed only r²SCAN+rVV10's lowest, or failing that HSE06's. Each of these three functionals has its own lattice, which is held. Forces were brought under 0.025 eV/Å. The charges from −2 to +2 were tried. The screened hybrid is a single point on HSE06's structure. It is r²SCAN with a share of exact exchange that follows the sheet's calculated screening, from 21% at short range to 100% at long range. Spin–orbit coupling is only in the values that name it, which are single points with any moment along the normal. Each listed charge's lowest state in the main cell was tested by our DFT code's search for lower electronic states. A charged cell is corrected to a lone defect by our own form of the dielectric-slab correction (after Komsa and others, Phys. Rev. X 4, 031044), with r²SCAN+rVV10's static polarisabilities and the far atoms' potentials.", "lab_check_and_known_error": "This kind missed its lab check for levels, sites and ionisation energies, and passed it for the type of doping. The levels were measured by tunnelling in Mo and W dichalcogenides on substrates, while these sheets are free, and are themselves uncertain by 0.1 to 0.35 eV. With spin–orbit shifts added, HSE06's one-electron levels missed 21 measured depths by 0.30 eV on average (14% of the gap, against a mark of 10%), mostly by being shallower, and ordered 87% of clearly different pairs rightly. Its charge transition levels missed 12 by 0.29 eV (15%), the screened hybrid's by 0.27 (14%), and both ordered only 55% rightly. HSE06 had the measured type of doping in 24 of 26 cases, and the site, shape or spin in 10 of 14, some of them measured on thicker crystals, and two hosts' ionisation energies missed by 3% on average. Before doubtful measurements were set aside those were 25 of 29, 10 of 15 and, for three hosts, 6%. No formation energy was checked against a measurement. In r²SCAN+rVV10, and mostly in Mo and W dichalcogenides, a cell about twice as large moved formation energies and levels by 0.02 eV on average (under 1% of the mean energy or gap), though a shallow carrier's can move by 0.2. In that functional VASP repeated 49 formation energies to 0.02 eV on average (0.7% of their mean size), and 99 levels to under 0.01 eV (0.3% of the gap). In 59 cases from across this kind, a search with three times the starts found an HSE06 state that was over 0.1 eV lower (4% of a typical gap) at 10 of 195 charges, by up to 0.85 eV, though at none in a Mo or W dichalcogenide.", "definitions": "A defect counts as named while its guests stay near their sites and no other atom leaves its own by most of a bond. Other defects of the same atoms, such as swaps, weren't searched in full. Charge transition levels are thermodynamic, between the lowest shapes and spins found at each charge, and include the weakly screened energy of charging a sheet in vacuum. Of the band gaps, only the screened hybrid's and G₀W₀'s have that energy too, so a level just beyond another method's edge (a negative depth) can be inside a free sheet's gap. The screened hybrid's depths can be a few tenths of an eV too large, as its gap is mostly wider than G₀W₀'s and lacks spin–orbit coupling. A substrate or a dielectric would narrow the gap, and make donors and acceptors shallower. A carrier spreads over the cell if its mean weight on the outer half of the atoms is over 60% of that on all. A charge that is only such a carrier isn't counted, and a method that doesn't hold a charge has no value for its levels. A defect that is positive at mid-gap acts as a donor, and one that is negative as an acceptor, while a neutral one may still be a deep trap. There two charges are given where a level lies within 0.1 eV, and a neutral defect's spread carrier counts as given up. The screening length is 2π times the in-plane polarisability. One-electron levels are Kohn–Sham eigenvalues above that method's valence band, aligned by the far atoms with no charge correction. They're among the ten bands on either side of the last filled one, less those that spread over the cell. Without spin or spin–orbit coupling each holds two electrons. HSE06's solid reservoirs have r²SCAN+rVV10's cells, which are scaled to its own minimum unless they hold layers, chains or molecules. In a limit that is rich in one of the host's elements, the monolayer sets the other's, and no further compound is considered. A method in which the monolayer is unstable against its elements has no such limits. Heights count from the bent sheet, and nearest atoms are in Å from the defect's middle, with z along the normal. Moments are Hirshfeld's. A small v is a vacancy.", "notes": ["The defects' structures include a slight distortion of the whole sheet.", "Au_ad(+2) bends or strains the whole cell, so its energy depends on the cell's size.", "Au_ad(-2) is counted, in r²SCAN+rVV10 and the runs that start from it, with another shape. There: One Au lies 1.53 Å beyond the sheet's outer plane of atoms, in line with a site of Sn on the sheet's far side along the normal, with 4 Sn at 2.75, 3.00 (×2) and 3.03 Å. Of the host's atoms, these have drawn apart: O–Sn from 2.21 to 3.01 Å and O–Sn from 2.21 to 3.46 Å. The sheet bends by 0.2 Å across the cell.", "Au_ad(-2) ended with another shape in rev-vdW-DF2 than it started with.", "In the screened hybrid the charge +2 isn't listed as stable, since it's the lowest only at Fermi levels where the perfect sheet itself traps carriers, or within 0.05 eV of those.", "In the screened hybrid the charge -2 isn't listed as stable, since it's the lowest only at Fermi levels where the perfect sheet itself traps carriers, or within 0.05 eV of those."], "host_values": {"lattice_constants_Å": {"HSE06": [3.778], "r²SCAN+rVV10": [3.755], "rev-vdW-DF2": [3.815]}, "bonds_in_HSE06_Å": {"Sn–O": [2.22]}, "band_gap_eV": {"HSE06": 3.99, "screened hybrid": 5.62, "r²SCAN+rVV10": 3.42, "rev-vdW-DF2": 3.05, "r²SCAN+rVV10 with spin–orbit coupling": 3.41, "G₀W₀ from r²SCAN, on HSE06's structure": 5.5}, "valence_band_from_the_vacuum_eV": {"HSE06": -6.1, "screened hybrid": -7.05, "r²SCAN+rVV10": -5.85, "rev-vdW-DF2": -5.58, "r²SCAN+rVV10 with spin–orbit coupling": -5.86}, "static_screening_length_in_r²SCAN+rVV10_Å": 35.6, "carriers_trapped_by_the_perfect_sheet": {"about": "In the same cells and methods, the sheet with no defect was searched for a pair of holes or of electrons that traps itself, from joined atoms and broken bonds, and in HSE06 for a single carrier, from a few distortions. A positive depth means that they are lower trapped than in the band, and a negative one that the state is metastable. No barrier to trapping was calculated, and none of this was checked against a measurement.", "states": [{"carriers": "an electron", "structure_in_HSE06": "Of the host's atoms, these have drawn apart: O–Sn from 2.22 to 3.40 Å (×2). The sheet bends by 0.2 Å across the cell. The largest moment is 0.62 μB, on Sn.", "transition": "(0/-1)", "below_the_conduction_band_eV": {"HSE06": 0.28, "screened hybrid": 0.99}}, {"carriers": "two electrons", "structure_in_HSE06": "Of the host's atoms, these have drawn together: Sn–Sn from 3.78 to 2.96 Å. Of the host's atoms, these have drawn apart: O–Sn from 2.22 to 3.37 Å (×2) and O–Sn from 2.22 to 3.41 Å (×2). The sheet bends by 0.2 Å across the cell.", "transition": "(0/-2)", "below_the_conduction_band_eV": {"HSE06": 0.14, "screened hybrid": 0.84, "r²SCAN+rVV10": -0.21}}, {"carriers": "a hole", "structure_in_HSE06": "No bond is made or broken. The largest moment is 0.52 μB, on Sn.", "transition": "(+1/0)", "above_the_valence_band_eV": {"HSE06": 0.01, "screened hybrid": 0.78}}, {"carriers": "two holes", "structure_in_HSE06": "One O lies 0.25 Å from the sheet's middle plane, with 1 O at 1.45 Å and 2 Sn at 2.18 and 2.20 Å. A site of O is empty, and around it Sn–Sn is 3.74, 3.85, 3.89, 4.02, 4.16 and 4.33 Å, against 3.54 and 3.78 Å in the perfect sheet. Of the host's atoms, these have drawn apart: O–Sn from 2.22 to 2.68 Å and O–Sn from 2.22 to 2.90 Å. The sheet bends by 0.3 Å across the cell.", "transition": "(+2/0)", "above_the_valence_band_eV": {"HSE06": -1.02, "screened hybrid": -0.39, "r²SCAN+rVV10": -1.55}}]}, "formation_energy_eV_per_formula_unit": {"HSE06": -2.35, "r²SCAN+rVV10": -2.63, "rev-vdW-DF2": -2.62}}, "formation_energy_when_neutral_eV": {"from fcc Au": {"HSE06": 1.6, "r²SCAN+rVV10": 1.76, "rev-vdW-DF2": 1.58}}, "energy_released_as_the_free_neutral_atom_joins_the_sheet_eV": {"HSE06": 1.32, "r²SCAN+rVV10": 2.06, "rev-vdW-DF2": 1.79}, "charge_with_the_Fermi_level_at_mid_gap": {"HSE06": "0 or -1", "screened hybrid": "0 or -1", "r²SCAN+rVV10": "0 or -1", "rev-vdW-DF2": "-1"}, "charges_stable_within_the_gap": {"HSE06": [1, 0, -1], "screened hybrid": [1, 0, -1]}, "charge_transition_levels": [{"transition": "(+2/+1)", "from_the_vacuum_eV": {"HSE06": -6.57, "screened hybrid": -6.83, "r²SCAN+rVV10": -6.53, "rev-vdW-DF2": -6.5, "r²SCAN+rVV10 with spin–orbit coupling": -6.5}, "above_the_valence_band_eV": {"HSE06": -0.47, "screened hybrid": 0.22, "r²SCAN+rVV10": -0.68, "rev-vdW-DF2": -0.91, "r²SCAN+rVV10 with spin–orbit coupling": -0.64}, "below_the_conduction_band_eV": {"HSE06": 4.46, "screened hybrid": 5.4, "r²SCAN+rVV10": 4.1, "rev-vdW-DF2": 3.96, "r²SCAN+rVV10 with spin–orbit coupling": 4.04}, "notes_on_the_results": {"caution": ["In HSE06 and the screened hybrid the perfect sheet's own level for trapped holes is deeper than this one or within 0.2 eV of it, so in this step the defect holds them little better, if at all."]}}, {"transition": "(+1/0)", "from_the_vacuum_eV": {"HSE06": -4.46, "screened hybrid": -4.57, "r²SCAN+rVV10": -4.79, "rev-vdW-DF2": -4.74, "r²SCAN+rVV10 with spin–orbit coupling": -4.78}, "above_the_valence_band_eV": {"HSE06": 1.64, "screened hybrid": 2.49, "r²SCAN+rVV10": 1.07, "rev-vdW-DF2": 0.84, "r²SCAN+rVV10 with spin–orbit coupling": 1.08}, "below_the_conduction_band_eV": {"HSE06": 2.35, "screened hybrid": 3.13, "r²SCAN+rVV10": 2.35, "rev-vdW-DF2": 2.2, "r²SCAN+rVV10 with spin–orbit coupling": 2.33}}, {"transition": "(0/-1)", "from_the_vacuum_eV": {"HSE06": -4.17, "screened hybrid": -4.29, "r²SCAN+rVV10": -4.16, "rev-vdW-DF2": -4.19, "r²SCAN+rVV10 with spin–orbit coupling": -4.17}, "above_the_valence_band_eV": {"HSE06": 1.93, "screened hybrid": 2.77, "r²SCAN+rVV10": 1.69, "rev-vdW-DF2": 1.4, "r²SCAN+rVV10 with spin–orbit coupling": 1.69}, "below_the_conduction_band_eV": {"HSE06": 2.06, "screened hybrid": 2.85, "r²SCAN+rVV10": 1.72, "rev-vdW-DF2": 1.65, "r²SCAN+rVV10 with spin–orbit coupling": 1.72}}, {"transition": "(-1/-2)", "from_the_vacuum_eV": {"HSE06": -1.66, "screened hybrid": -1.82, "r²SCAN+rVV10": -1.76, "rev-vdW-DF2": -1.68, "r²SCAN+rVV10 with spin–orbit coupling": -1.78}, "above_the_valence_band_eV": {"HSE06": 4.44, "screened hybrid": 5.24, "r²SCAN+rVV10": 4.1, "rev-vdW-DF2": 3.9, "r²SCAN+rVV10 with spin–orbit coupling": 4.08}, "below_the_conduction_band_eV": {"HSE06": -0.45, "screened hybrid": 0.38, "r²SCAN+rVV10": -0.68, "rev-vdW-DF2": -0.85, "r²SCAN+rVV10 with spin–orbit coupling": -0.68}, "notes_on_the_results": {"caution": ["In HSE06 and the screened hybrid the perfect sheet's own level for trapped electrons is deeper than this one or within 0.2 eV of it, so in this step the defect holds them little better, if at all. At the charge -2, r²SCAN+rVV10 has another shape or spin than HSE06, and rev-vdW-DF2 starts from that."]}}], "agreement_of_the_methods": "HSE06, r²SCAN+rVV10 and rev-vdW-DF2 agree on the sign of the formation energy from the elements, and span 0.18 eV, or 10% of the largest. HSE06, screened hybrid, r²SCAN+rVV10 and rev-vdW-DF2 agree on its charge at mid-gap, though a level lies close to there. From the vacuum, the 4 functionals' (+2/+1) levels span 0.33 eV, or 8% of HSE06's gap. From the vacuum, the 4 functionals' (+1/0) levels span 0.33 eV, or 8% of HSE06's gap. From the vacuum, the 4 functionals' (0/-1) levels span 0.13 eV, or 3% of HSE06's gap. From the vacuum, the 4 functionals' (-1/-2) levels span 0.16 eV, or 4% of HSE06's gap.", "states": [{"charge": 2, "method": "HSE06", "net_spin_μB": 1, "structure": "One Au lies 1.21 Å beyond the sheet's outer plane of atoms, in line with a site of Sn on the sheet's far side along the normal, with 4 Sn at 2.76 Å. The sheet bends by 0.7 Å across the cell.", "largest_moments_μB": ["Sn 0.14", "Sn 0.14", "Sn 0.14", "Sn 0.14", "Au 0.11"], "Bader_charges_e": ["Au -0.37"], "one_electron_levels_in_the_gap_eV": {"HSE06": ["0.52: up, filled, 59% on Sn, 29% on O, 12% on Au", "2.49: up, empty, 45% on Sn, 28% on Au, 27% on O", "3.71: up, empty, 47% on Sn, 28% on Au, 25% on O", "3.84 (×2): up, empty, 68% on Sn, 30% on O", "1.32: down, empty, 59% on Sn, 28% on O, 14% on Au", "2.74: down, empty, 44% on Sn, 28% on O, 27% on Au", "3.73: down, empty, 50% on Sn, 26% on Au, 25% on O"], "r²SCAN+rVV10 with spin–orbit coupling": ["0.32: filled", "0.75: empty", "1.73: empty", "1.99: empty", "3.10 (×2): empty", "3.24 (×3): empty", "3.27: empty"]}, "charge_correction_eV": 3.01, "nearest_atoms": ["Au 0.00 0.00 1.68", "Sn 1.80 -1.60 0.33", "Sn -1.80 1.60 0.33", "Sn -1.60 -1.80 0.33", "Sn 1.60 1.80 0.33", "O -1.87 -0.13 -1.00", "O 1.87 0.14 -1.00", "O -0.14 1.87 -1.00", "O 0.13 -1.87 -1.00"], "next_states_found": [{"higher_by_eV": {"HSE06": 0.27}, "net_spin_μB": 1, "structure": "One Au lies 1.69 Å beyond the sheet's outer plane of atoms, in line with a site of O along the normal, with 2 Sn at 2.63 Å. The sheet bends by 0.4 Å across the cell."}]}, {"charge": 1, "method": "HSE06", "net_spin_μB": 0, "structure": "One Au lies 1.75 Å beyond the sheet's outer plane of atoms, in line with a site of O along the normal, with 2 Sn at 2.62 Å. The sheet bends by 0.2 Å across the cell.", "Bader_charges_e": ["Au -0.26"], "one_electron_levels_in_the_gap_eV": {"HSE06": ["0.06: filled, 51% on Sn, 31% on O, 18% on Au", "2.62: empty, 47% on Au, 32% on Sn, 20% on O", "3.63: empty, 48% on Sn, 28% on Au, 24% on O", "3.91: empty, 67% on Sn, 28% on O, 5% on Au"], "r²SCAN+rVV10 with spin–orbit coupling": ["2.00 (×2): empty", "3.00 (×2): empty", "3.33 (×2): empty"]}, "charge_correction_eV": 0.78, "nearest_atoms": ["Au 0.00 0.00 2.69", "Sn -1.76 -0.09 0.76", "Sn 1.79 0.09 0.77", "O 0.04 0.00 -0.51", "O 1.92 -1.84 -0.12", "O -1.89 1.79 -0.18", "O 1.74 2.00 -0.18", "O -1.72 -1.97 -0.23"], "next_states_found": [{"higher_by_eV": {"HSE06": 0.15}, "net_spin_μB": 0, "structure": "One Au lies 1.36 Å beyond the sheet's outer plane of atoms, in line with a site of Sn on the sheet's far side along the normal, with 4 Sn at 2.72 (×2) and 3.02 (×2) Å. The sheet bends by 0.5 Å across the cell."}, {"higher_by_eV": {"HSE06": 0.22}, "net_spin_μB": 0, "structure": "One Au lies 1.37 Å beyond the sheet's outer plane of atoms, in line with a site of Sn on the sheet's far side along the normal, with 4 Sn at 2.85 (×2) and 2.88 (×2) Å. The sheet bends by 0.5 Å across the cell."}]}, {"charge": 0, "method": "HSE06", "net_spin_μB": 1, "structure": "One Au lies 1.53 Å beyond the sheet's outer plane of atoms, in line with a site of Sn on the sheet's far side along the normal, with 4 Sn at 2.83, 3.00 (×2) and 3.11 Å. The sheet bends by 0.2 Å across the cell.", "largest_moments_μB": ["Au 0.34", "Sn 0.13", "Sn 0.09", "Sn 0.08", "Sn 0.08"], "Bader_charges_e": ["Au -0.42"], "one_electron_levels_in_the_gap_eV": {"HSE06": ["0.09: up, filled, 57% on Sn, 34% on O, 9% on Au", "1.37: up, filled, 44% on Sn, 32% on Au, 24% on O", "3.85: up, empty, 65% on Sn, 27% on O, 8% on Au", "3.89: up, empty, 67% on Sn, 27% on O, 6% on Au", "3.94: up, empty, 60% on Sn, 25% on O, 16% on Au", "0.29: down, filled, 56% on Sn, 29% on O, 14% on Au", "2.12: down, empty, 42% on Sn, 34% on Au, 23% on O"], "r²SCAN+rVV10 with spin–orbit coupling": ["0.16: filled", "0.35: filled", "1.17: filled", "1.55: empty", "3.24: empty", "3.30 (×2): empty"]}, "nearest_atoms": ["Au 0.00 0.00 2.52", "Sn 1.67 -1.67 0.96", "Sn 1.76 1.89 0.99", "Sn -1.89 -1.76 0.99", "Sn -1.93 1.93 1.04", "O 1.75 0.14 -0.32", "O -0.14 -1.76 -0.32", "O -2.02 0.13 -0.19", "O -0.14 2.02 -0.19"]}, {"charge": -1, "method": "HSE06", "net_spin_μB": 0, "structure": "One Au lies 1.67 Å beyond the sheet's outer plane of atoms, in line with a site of Sn on the sheet's far side along the normal, with 4 Sn at 2.69, 3.02 and 3.17 (×2) Å. Of the host's atoms, these have drawn apart: O–Sn from 2.22 to 3.12 Å and O–Sn from 2.22 to 3.16 Å.", "Bader_charges_e": ["Au -0.63"], "one_electron_levels_in_the_gap_eV": {"HSE06": ["0.07 (×2): filled, 60% on Sn, 39% on O", "0.17: filled, 59% on Sn, 40% on O", "0.96: filled, 49% on Sn, 28% on Au, 23% on O", "3.70: empty, 58% on Sn, 21% on Au, 21% on O", "3.74: empty, 66% on Sn, 25% on O, 9% on Au", "3.92: empty, 62% on Sn, 23% on O, 16% on Au"], "r²SCAN+rVV10 with spin–orbit coupling": ["0.09 (×2): filled", "0.12 (×2): filled", "0.19 (×2): filled", "0.90 (×2): filled", "3.18 (×2): empty", "3.23 (×2): empty"]}, "charge_correction_eV": 0.73, "nearest_atoms": ["Au 0.00 0.00 2.93", "Sn -1.68 1.67 1.63", "Sn 1.78 -1.76 1.24", "Sn -1.83 -1.97 1.26", "Sn 1.96 1.86 1.27", "O -0.06 2.02 0.27", "O -2.01 0.05 0.27"], "next_states_found": [{"higher_by_eV": {"HSE06": 0.12}, "net_spin_μB": 0, "structure": "One Au lies 1.60 Å beyond the sheet's outer plane of atoms, in line with a site of Sn on the sheet's far side along the normal, with 4 Sn at 3.00 (×2) and 3.02 (×2) Å."}]}, {"charge": -2, "method": "HSE06", "net_spin_μB": 1, "structure": "One Au lies 1.64 Å beyond the sheet's outer plane of atoms, in line with a site of Sn on the sheet's far side along the normal, with 4 Sn at 2.73, 2.77 and 3.15 (×2) Å. Of the host's atoms, these have drawn apart: O–Sn from 2.22 to 2.88 Å (×2), O–Sn from 2.22 to 3.23 Å and O–Sn from 2.22 to 3.24 Å. The sheet bends by 0.3 Å across the cell.", "largest_moments_μB": ["Sn 0.28", "Sn 0.26", "Au 0.19"], "Bader_charges_e": ["Au -0.79"], "one_electron_levels_in_the_gap_eV": {"HSE06": ["0.07 (×2): up, filled, 60% on Sn, 40% on O", "0.15 (×2): up, filled, 60% on Sn, 39% on O", "0.67: up, filled, 52% on Sn, 25% on O, 23% on Au", "2.57: up, filled, 60% on Sn, 23% on Au, 17% on O", "3.56: up, empty, 68% on Sn, 24% on O, 8% on Au", "3.68: up, empty, 58% on Sn, 25% on Au, 17% on O", "3.96: up, empty, 68% on Sn, 28% on O", "0.08 (×2): down, filled, 60% on Sn, 39% on O", "0.16 (×2): down, filled, 60% on Sn, 39% on O", "0.87: down, filled, 50% on Sn, 28% on Au, 22% on O", "3.49: down, empty, 62% on Sn, 20% on Au, 18% on O", "3.64: down, empty, 69% on Sn, 24% on O, 8% on Au", "3.74: down, empty, 64% on Sn, 18% on Au, 18% on O"], "r²SCAN+rVV10 with spin–orbit coupling": ["0.09 (×2): filled", "0.16 (×2): filled", "0.26 (×2): filled", "0.97: filled", "1.04: filled", "2.16: filled", "3.09: empty", "3.16: empty", "3.23: empty"]}, "charge_correction_eV": 2.95, "nearest_atoms": ["Au 0.00 0.00 3.03", "Sn -1.70 1.70 1.73", "Sn 1.70 -1.69 1.65", "Sn -1.87 -1.97 1.45", "Sn 1.98 1.87 1.45", "O -0.01 1.98 0.37", "O -1.98 0.02 0.37", "O -0.02 -1.90 0.29", "O 1.91 0.02 0.29"], "next_states_found": [{"higher_by_eV": {"HSE06": 0.0}, "net_spin_μB": 1, "structure": "One Au lies 1.67 Å beyond the sheet's outer plane of atoms, in line with a site of Sn on the sheet's far side along the normal, with 4 Sn at 2.70, 3.02 and 3.14 (×2) Å. Of the host's atoms, these have drawn apart: O–Sn from 2.22 to 2.90 Å, O–Sn from 2.22 to 3.12 Å and O–Sn from 2.22 to 3.69 Å. The sheet bends by 0.2 Å across the cell."}]}], "run_times": ["r²SCAN+rVV10 single point in our DFT code (64 atoms): 26 s on 4 vCPUs (AMD EPYC).", "r²SCAN+rVV10 rough relaxations of the search, up to eight in turn, in our DFT code, 15 runs (65 atoms): 82 to 2,623 s each on 4 vCPUs (AMD EPYC, Intel Xeon).", "relaxations with a learned potential, and not DFT (65 atoms): 13 s on one shared H100.", "relaxations with the learned potential PET-MAD, and not DFT (65 atoms): 157 s on 16 vCPUs (AMD EPYC).", "r²SCAN+rVV10 single point in our DFT code, 7 runs (100 to 101 atoms): 32 to 95 s each on 16 vCPUs (AMD EPYC).", "r²SCAN+rVV10 relaxation in our DFT code, 12 runs (101 atoms): 96 to 494 s each on 16 vCPUs (AMD EPYC, Intel Xeon).", "HSE06 single point in our DFT code (100 atoms): 16 s on one H200.", "HSE06 relaxation in our DFT code, 4 runs (101 atoms): 357 to 2,182 s each on 16 vCPUs (AMD EPYC, Intel Xeon).", "HSE06 relaxation in our DFT code, 14 runs (101 atoms): 13 to 94 s each on one H200.", "HSE06 search for a lower electronic state in our DFT code, 2 runs (101 atoms): 532 to 1,344 s each on 32 vCPUs (AMD EPYC, Intel Xeon).", "r²SCAN+rVV10 search for a lower electronic state in our DFT code, 8 runs (101 atoms): 131 to 644 s each on 16 vCPUs (AMD EPYC, Intel Xeon).", "screened hybrid single point in our DFT code (100 atoms): 31 s on one H200.", "screened hybrid single point with a search for a lower electronic state in our DFT code (101 atoms): 1,849 s on 32 vCPUs (AMD EPYC).", "rev-vdW-DF2 single point in our DFT code (100 atoms): 28 s on 16 vCPUs (AMD EPYC).", "rev-vdW-DF2 relaxation with a search for a lower electronic state in our DFT code, 5 runs (101 atoms): 71 to 223 s each on 16 vCPUs (AMD EPYC, Intel Xeon).", "r²SCAN+rVV10 spin–orbit single point in our DFT code (100 atoms): 14 s on one H100.", "r²SCAN+rVV10 spin–orbit single point with a search for a lower electronic state in our DFT code, 3 runs (101 atoms): 275 to 447 s each on 32 vCPUs (AMD EPYC, Intel Xeon).", "HSE06 search for a lower electronic state in our DFT code, 4 runs (101 atoms): 33 to 36 s each on one H200.", "screened hybrid single point with a search for a lower electronic state in our DFT code, 2 runs (101 atoms): 40 to 98 s each on one H200.", "r²SCAN+rVV10 spin–orbit single point with a search for a lower electronic state in our DFT code, 2 runs (101 atoms): 15 to 24 s each on one H200.", "screened hybrid single point with a search for a lower electronic state in our DFT code (101 atoms): 1,102 s on 16 vCPUs (AMD EPYC).", "screened hybrid single point with a search for a lower electronic state in our DFT code, in which at least one calculation stopped for want of memory (101 atoms): 6,089 s on 16 vCPUs (Intel Xeon).", "screened hybrid single point with a search for a lower electronic state in our DFT code (101 atoms): 3,180 s on 60 vCPUs (AMD EPYC)."]}